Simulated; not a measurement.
{"formula": "RbVSe2", "space_group": "Fddd", "property": "electric field gradients and quadrupole couplings", "method": {"name": "r²SCAN+rVV10", "program": "dft", "known_error": "In our tests on 74 crystals, none a known magnet or with a U, 83 quadrupole couplings lay typically 10% from the measured ones, but small ones can be far off, and in four salts with nearly degenerate d orbitals Fe's Mössbauer splittings were mostly 1.6 to 3 times too large."}, "notes": ["The gradients are for atoms at rest. Vzz is the tensor's principal value of largest size. A coupling is the size of eQVzz/h, for the isotope's tabulated quadrupole moment Q (Stone, IAEA, INDC(NDS)-0833, 2021). A site's number counts its element's sites in the structure's order.", "The remaining notes are on the crystal's structure and ground state.", "Without a U, the gap in r²SCAN+rVV10 of a compound with moments on an open d shell can be several times too narrow.", "r²SCAN+rVV10 can choose the wrong magnetic order, or give one to a crystal that really has none."], "caution": "The crystal's structure or ground state is in some doubt; see the notes after the results.", "values": {"sites": {"Rb": {"Vzz_1e21_V_per_m2": 1.8, "asymmetry": 0.3, "isotope": "87Rb", "quadrupole_coupling_size_MHz": 5.81, "highest_NQR_line_MHz": 2.95}, "V1": {"Vzz_1e21_V_per_m2": 5.31, "asymmetry": 0.76, "Vzz_axis": "at 40° to its shortest bond (to Se)", "isotope": "51V", "quadrupole_coupling_size_MHz": 6.67, "highest_NQR_line_MHz": 1.34}, "V2": {"Vzz_1e21_V_per_m2": 3.5, "asymmetry": 0.7, "Vzz_axis": "at 40° to its shortest bond (to Se)", "isotope": "51V", "quadrupole_coupling_size_MHz": 4.4, "highest_NQR_line_MHz": 0.892}, "Se": {"Vzz_1e21_V_per_m2": -4.97, "asymmetry": 0.12}}}, "structure": {"origin_choice": 2, "cell": {"a": 5.937, "b": 13.489, "c": 24.203}, "sites": [["Rb", "16g", 0.125, 0.125, 0.3023], ["V", "8a", 0.125, 0.125, 0.125], ["V", "8b", 0.125, 0.125, 0.625], ["Se", "32h", 0.1211, 0.2756, 0.429]], "relaxed_in": "r²SCAN+rVV10", "starting_structure": "a calculated one from the Materials Project"}, "ground_state": {"method": "r²SCAN+rVV10", "program": "dft", "energy_above_hull_meV_per_atom": 64, "magnetic_order": "antiferromagnetic"}, "notes_on_the_results": {"notes": ["By Löwdin's projections, V1's d orbitals hold 3.80 electrons, and dxy + dx²−y² − (dxz + dyz)/2 − dz² is +0.24, with z along the axis of Vzz; V2's d orbitals hold 3.79 electrons, and dxy + dx²−y² − (dxz + dyz)/2 − dz² is +0.13, with z along the axis of Vzz. These counts move charge from anions to cations, so they compare only between sites with like neighbours, and to about 0.03 electron. A positive imbalance makes Vzz more positive, but uneven p orbitals, which aren't counted, often outweigh it.", "The gradients are those of the magnetic state, whose order, uneven filling of the orbitals or slight distortion can give a site a gradient or an asymmetry that the structure's symmetry forbids. Where it makes a site's atoms differ, the largest is given. Vzz runs from −4.97 to +4.88 at Se. An NQR line leaves out the hyperfine field of that order, which would split it.", "The remaining notes are on the crystal's structure and ground state.", "In its magnetic order, a distortion strains the crystal by up to 0.3% and shifts atoms by up to 0.09 Å, which is averaged out in the structure that is given."]}, "run_times": {"this_property": ["r²SCAN+rVV10 single point with electric field gradients (32 atoms, 48 k-points, spin-polarised): 2.9 min on 16 vCPUs (AMD EPYC).", "r²SCAN+rVV10 single point (32 atoms, 48 k-points, spin-polarised): 3.4 min on 16 vCPUs (AMD EPYC).", "Together these used 1.7 vCPU-hours."]}}